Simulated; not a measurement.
{"compound": "Nb(C5H4tBu)2Cl2", "formula": "C18H26Cl2Nb", "g_per_mol": 406.2, "ligands_with_charges_guessed_from_their_bond_lengths": {"C5H4tBu": "CC(C)(C)c1cc[cH-]c1, bound by 5 C", "Cl": "[Cl-], bound by 1 Cl"}, "crystal": "The start is a measured structure (at 160 K, McCamley et al., 1994, doi:10.1107/S0108270193006961; COD 2009409). As it's used here, it's in P2_12_12_1 and is made of molecules, with 4 C18H26Cl2Nb in a primitive cell.", "method": "Plane-wave PAW DFT in VASP 6.6.1, at 520 eV, without spin–orbit coupling. rev-vdW-DF2 relaxed the crystal, with its cell and in its starting symmetry unless a mode at Γ proved clearly unstable, and the free molecule. r²SCAN-D4, r²SCAN+rVV10 and, in all but the dearest crystals, PBE0-D4 are single points on those structures. The compound is taken to stay this crystal and to evaporate whole: melting, other crystal forms, the loss of a ligand and decomposition weren't calculated, so a value doesn't show that it can be sublimed. Each molecule is in a cube that keeps it over 9 Å from its images, with a dipole correction. The crystal's k-mesh is 2×2×2 for its energies, in a primitive cell of 10.2×12.8×13.3 Å, and repeats over at least 10.5 Å for its relaxation. PBE0's exact exchange is cut off at 7 Å in both phases. No larger or smaller molecule was tried in the vapour. Its vibrations weren't calculated, so it has no vapour pressure, and the crystal's stability is untested.", "known_errors": ["In a check against measurements, rev-vdW-DF2 met our marks for enthalpies and temperatures, but missed our mark for changes between like compounds. They're mostly halides, carbonyls, cyclopentadienyls and β-diketonates, with no amide or alkoxide. Some vibrations, single points and gases' shapes were redone after its first scores.", "On 69 measured crystals the enthalpy's mean error was 13% in rev-vdW-DF2, 13% in r²SCAN-D4, 19% in r²SCAN+rVV10 and 11% in PBE0-D4, with biases of +8%, +3%, +17% and +3%. Part of that is the measurements', as two of one compound differ by 13% on average, in the 39 that have several. In rev-vdW-DF2 the change between 92 like pairs was off by 14 kJ/mol (81% of its mean size), with the right sign in 40 of the 53 changes of 10 kJ/mol or more.", "On 29, the kelvins at which a measured pressure is reached were off by 8%, 12%, 8% and 12%, in that order of methods, and the pressures by a mean 1.0, 1.6, 1.0 and 1.7 powers of ten. For the 16 metal-organics, hypothetical packings included, log10 of the calculated pressure over the measured one averaged +1.2, +1.9, +0.1 and +2.4, and 9 M(acac)3's entropies of sublimation were 12 to 20% too high, which r²SCAN+rVV10's high enthalpies offset.", "Hypothetical packings were off by 24% in 25 enthalpies and 15% in 6 temperatures, in rev-vdW-DF2. The worst temperature, ZrBr4's, was off by -44%.", "A second DFT program, our DFT code, repeated 44 early crystals' static energies on the same structures. It differed by a mean 1.5% in r²SCAN+rVV10, but was always lower in rev-vdW-DF2: by 4 to 7% for compounds with carbon, and by up to 18% for halides.", "In small crystals, 680 eV (six tested) or finer grids (five) moved the static energies by 0.6% at most. Another 3 Å on the least vacuum and the mesh's least repeat (eleven) moved them by up to 0.3%, or 2% in SbI3. A larger cell for the vibrations moved six crystals' entropies by up to 1.6%, and their lowest optical modes by up to 7%, but in 39 whose first cell had forces of over 0.04 eV/Å it moved the entropy by up to 6%, and in 17 of those a low mode by 10 to 58%. ", "For a random 30 early molecules of over 35 atoms, a longer search of the gas's shapes, from another seed, gained at most 0.6 kJ/mol (0.3% of the static energy). "], "spin": {"net_unpaired_electrons": "1", "about": "The lowest that was found in r²SCAN, for the molecule in its starting shape. It's held in both phases, with the crystal's molecules parallel.", "others_in_kJ_per_mol_above_it": {"3": 357}}, "sublimation": [{"change": "Nb(C5H4tBu)2Cl2, crystal → Nb(C5H4tBu)2Cl2, gas", "static_energy_kJ_per_mol": {"rev-vdW-DF2": 158.1, "r²SCAN-D4": 138.9, "r²SCAN+rVV10": 162.0, "PBE0-D4": 138.0, "range": "24.0 kJ/mol, 16% of their mean size"}, "enthalpy_at_298_K_kJ_per_mol_guessed_as_2RT_less": {"rev-vdW-DF2": 153.2, "r²SCAN-D4": 133.9, "r²SCAN+rVV10": 157.0, "PBE0-D4": 133.0, "range": "24.0 kJ/mol, 17% of their mean size"}}], "parts_of_the_first_static_energy_kJ_per_mol": {"parting_the_rigid_molecules_in_rev-vdW-DF2": 163.4, "their_relaxing_in_the_gas_in_rev-vdW-DF2": -5.3, "the_D4_term_of_r²SCAN-D4": 74.8, "the_D4_term_of_PBE0-D4": 120.0}, "in_rev-vdW-DF2": {"mean_bonds_Å": {"measured": {"Nb–Cl": 2.48, "Nb–C": 2.418}, "relaxed_crystal": {"Nb–Cl": 2.481, "Nb–C": 2.423}, "gas": {"Nb–Cl": 2.438, "Nb–C": 2.43}}, "crystal": {"density_g_per_cm3": 1.546, "short_contacts_between_molecules_Å": {"Cl···H": 2.5, "C···H": 2.67, "H···H": 2.1}, "space_group": "P2_12_12_1", "hall_symbol": "P 2ac 2ab", "cell_Å_and_degrees": [10.22, 12.843, 13.294, 90.0, 90.0, 90.0], "fractional_sites": "Nb 0.2394 0.4740 0.4163; Cl 0.3338 0.3740 0.5582; Cl 0.0988 0.5527 0.5484; C 0.2424 0.1406 0.4430; C 0.2291 0.1359 0.2556; C 0.4184 0.2249 0.3370; C 0.0847 0.7288 0.3333; C 0.2912 0.8247 0.2941; C 0.2213 0.8046 0.4728; C 0.2711 0.2028 0.3468; C 0.2246 0.7505 0.3700; C 0.0923 0.4507 0.2762; C 0.0215 0.4215 0.3631; C 0.4662 0.5327 0.4212; C 0.4330 0.5123 0.3200; C 0.1974 0.3782 0.2640; C 0.0838 0.3327 0.4058; C 0.3865 0.6160 0.4559; C 0.3340 0.5850 0.2911; C 0.1914 0.3028 0.3427; C 0.3061 0.6516 0.3743; H 0.2976 0.0667 0.4411; H 0.1371 0.1222 0.4474; H 0.2705 0.1840 0.5110; H 0.2881 0.0641 0.2535; H 0.2442 0.1777 0.1843; H 0.1251 0.1142 0.2611; H 0.4740 0.1517 0.3442; H 0.4518 0.2793 0.3957; H 0.4413 0.2586 0.2628; H 0.0295 0.8023 0.3293; H 0.0335 0.6753 0.3847; H 0.0853 0.6953 0.2569; H 0.2332 0.8968 0.2881; H 0.2979 0.7894 0.2186; H 0.3903 0.8455 0.3201; H 0.1680 0.8788 0.4660; H 0.3211 0.8229 0.4992; H 0.1713 0.7563 0.5294; H 0.0721 0.5159 0.2262; H 0.9378 0.4623 0.3947; H 0.5359 0.4889 0.4660; H 0.4754 0.4527 0.2717; H 0.2677 0.3801 0.2023; H 0.0535 0.2937 0.4745; H 0.3871 0.6476 0.5319; H 0.2913 0.5906 0.2161"}, "gas": {"Nb(C5H4tBu)2Cl2": {"search": "The learned potential OrbMol-v2 relaxed 24 shaken starts, with any groups turned, and no other isomer tried. DFT relaxed the shape that it has in the crystal's start, and the potential's lowest. They ended within 0.3 kJ/mol. One ring was then turned halfway to its next atom and it was relaxed again, which gained under 0.3 kJ/mol, if anything.", "ligand_atoms_at_bonding_distance": "Nb has 10 C and 2 Cl", "dipole_D_in_r²SCAN": 6.17, "structure_Å": "Nb 0.003 -0.179 0.124; Cl -0.053 -2.593 -0.207; Cl 0.108 -0.717 2.499; C -3.037 -2.294 -2.086; C -3.548 -0.092 -3.159; C -1.265 -1.104 -3.406; C 1.237 2.828 2.212; C 3.500 3.003 1.143; C 3.055 1.213 2.834; C -2.453 -0.921 -2.448; C 2.435 2.022 1.685; C -1.544 1.680 0.155; C -2.126 0.685 0.972; C 2.125 -0.621 -1.016; C 1.508 0.480 -1.651; C -1.497 1.168 -1.180; C -2.412 -0.442 0.158; C 2.423 -0.250 0.321; C 1.453 1.548 -0.701; C -2.060 -0.142 -1.201; C 2.044 1.119 0.524; H -3.326 -2.824 -3.007; H -3.940 -2.190 -1.464; H -2.305 -2.909 -1.544; H -3.908 -0.633 -4.049; H -3.163 0.887 -3.485; H -4.406 0.082 -2.491; H -0.471 -1.700 -2.931; H -0.848 -0.132 -3.718; H -1.597 -1.626 -4.317; H 1.566 3.504 3.017; H 0.464 2.156 2.615; H 0.794 3.452 1.419; H 3.089 3.644 0.348; H 4.364 2.458 0.732; H 3.859 3.654 1.957; H 3.341 1.896 3.650; H 3.965 0.688 2.504; H 2.345 0.474 3.230; H -1.195 2.656 0.484; H -2.254 0.738 2.049; H 2.268 -1.608 -1.446; H 1.143 0.507 -2.674; H -1.132 1.712 -2.049; H -2.808 -1.388 0.515; H 2.846 -0.908 1.075; H 1.062 2.545 -0.898"}}}, "run_times": ["r²SCAN single point on a molecule, to choose its spin, in VASP, 2 runs (47 atoms): 83 to 140 s each on 16 vCPUs (AMD EPYC, Intel Xeon).", "rev-vdW-DF2 relaxation of a crystal and its cell in VASP (188 atoms): 5,190 s on 16 vCPUs (AMD EPYC).", "single points on a crystal, up to r²SCAN+rVV10, in VASP (188 atoms): 958 s on 16 vCPUs (Intel Xeon).", "single points on a crystal, up to PBE0, in VASP (188 atoms): 12,495 s on 32 vCPUs (AMD EPYC).", "rev-vdW-DF2 single point on a molecule in its crystal's shape, in VASP (47 atoms): 2,833 s on 16 vCPUs (Intel Xeon).", "a search of a molecule's shapes, with the learned potential OrbMol-v2 (47 atoms): 146 s on 8 vCPUs (Intel Xeon).", "rev-vdW-DF2 relaxation of a molecule in VASP, 3 runs (47 atoms): 1,731 to 3,701 s each on 16 vCPUs (AMD EPYC).", "single points on a molecule, up to r²SCAN+rVV10, in VASP (47 atoms): 631 s on 16 vCPUs (Intel Xeon).", "single points on a molecule, up to PBE0, in VASP (47 atoms): 636 s on 16 vCPUs (AMD EPYC)."]}